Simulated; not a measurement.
{"formula": "MnGaSn", "space_group": "I4/mmm", "property": "magnetic ground state among collinear orders", "method": {"name": "r²SCAN", "program": "dft", "known_error": "On metals of V to Ni other than oxides and halides in our tests, it told rightly whether a magnet has a net moment or is an antiferromagnet in 82 of 96, made strong magnets' net moments 14% too large on average, and gave moments to 13 of 22 that have no magnetic order. Its competing phases and elements may have used one too. Put on one zero, their energies agreed within 0.13 meV per atom in nine of ten, but about one magnetic run in fifty ended in another state."}, "notes": ["The moments are spins alone, and a site's is that within a sphere whose radius is about 0.4 of its atom's shortest bond.", "The values with spin–orbit coupling rest on a further run, with no atom moved and the spins started along c. All the others leave it out.", "r²SCAN puts grey tin, the reference for Sn, about 0.1 eV per atom too far below white tin, the metal (against the real difference in Mehl et al., arXiv:2010.07168). So a metal's formation energy can be about 0.1 eV too high for each Sn atom, as our fit to measured intermetallics also finds, with a wide scatter. That changes its energy above the hull only where elemental Sn is a competing phase.", "r²SCAN can give a metal moments that are too large, or that the real one lacks, and can choose the wrong order.", "r²SCAN's large moments on Mn made several metals' volumes over 5% too large in our tests."], "caution": "Some of these results are doubtful; see the notes after them.", "structure": {"cell": {"a": 4.257, "c": 12.514}, "sites": [["Mn", "4c", 0, 0.5, 0], ["Ga", "4e", 0, 0, 0.1315], ["Sn", "4e", 0, 0, 0.3495]], "relaxed_in": "r²SCAN", "starting_structure": "a calculated one from the Alexandria database"}, "values": {"magnetic_order": "antiferromagnetic", "kind_of_order_is_decided_in_this_method": false, "net_moment_μB_per_formula_unit": 0.0, "site_moments_μB": {"Mn": [3.63, -3.63]}, "with_spin_orbit": {"sizes_of_spin_moments_μB": {"Mn": 3.62}}, "without_it_on_the_same_k_points": {"sizes_of_spin_moments_μB": {"Mn": 3.62}}, "list_of_orders": [{"order": "parallel spins", "energy_meV_per_magnetic_atom": 0}, {"order": "the ground state's order (spins opposed in all of the Mn–Mn pairs at 3.03 Å and none at 6.19 Å)", "energy_meV_per_magnetic_atom": 2.4}, {"order": "spins opposed in none of the Mn–Mn pairs at 3.03 Å and all at 6.19 Å", "energy_meV_per_magnetic_atom": 11.2}, {"order": "spins opposed in all of the Mn–Mn pairs at 3.03 Å and all at 6.19 Å", "energy_meV_per_magnetic_atom": 22}]}, "ground_state": {"method": "r²SCAN", "program": "dft", "energy_above_hull_meV_per_atom": 77}, "notes_on_the_results": {"notes": ["By their coarse meshes of k-points, the list's energies can be several meV off.", "The magnetic order is undecided, since the lowest states are too close to rank with confidence. One of them has a net moment of 3.4 μB per formula unit, and the values are for another. Spins are opposed in all of the Mn–Mn pairs at 3.01 Å and in none at 4.26 Å. The spins form alternating (100) layers, 2.1 Å apart.", "This is the lowest state found from nine collinear starts. The list's distances and energies, per Mn, are from rougher runs with fewer k-points, on the structure relaxed from parallel spins. With the two compared states relaxed and with the full k-points, this state lies 3.7 meV per Mn below parallel spins. The list leaves out further states, from +49 up."]}}